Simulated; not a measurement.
{"material": "AlN with La on 25% of the cation sites, with the dopants in quasi-random arrangement 3, stress-free", "wanted": "its permittivity, stiffness and piezoelectric constants", "series": ["AlN with 12 La on cation sites, in a cell of 48 formula units, stress-free: the dopants' arrangement changes", "AlN with 12 X on cation sites, in a cell of 48 formula units, with the dopants in quasi-random arrangement 3, stress-free: the element X changes", "AlN with n La on cation sites, in a cell of 48 formula units, with the dopants in quasi-random arrangement 3, stress-free: the number n changes"], "method": "Plane-wave PAW DFT in our DFT code, at 0 K, in a neutral periodic cell of 48 formula units, Al36La12N48, with a smooth cutoff centred at 570 eV (510 in HSE06). Structures were searched with the learned potential PET-MAD, and relaxed on the forces of r²SCAN+rVV10. The cations are in one fixed quasi-random arrangement. The cell's a and c are relaxed, and it keeps its hexagonal shape. Values in r²SCAN, PBEsol, LDA and HSE06 are each relaxed again in that functional, on its own lattice. Gaps are between the last filled and the first empty level on four k-points that include Γ, after a search for lower electronic states. Optical permittivities and Born charges are by perturbation theory, on k-points that our DFT code refines. The ions' harmonic response, the stiffness and the Berry phases are by finite differences on the k-point (¼, ¼, ¼), and in HSE06 on those four points.", "definitions": "Permittivities are relative and at fixed strain, stiffnesses are at fixed field, and piezoelectric constants are the proper ones. All are those of one domain, with no part from moving walls, hopping defects or a change of phase. Axis 3 is c, from a cation to the anion that it bonds along c, and the tensors are averaged about it. d33f = e33/C33 and e31f = e31 − e33·C13/C33 are a clamped film's, kt² = e33²/(e33² + ε₀·ε33·C33), and the sound speed is the longitudinal one at open circuit. The effective polar frequency is that at which one vibration with all the Born charges' strength would give the ions' part of the permittivity. The shifts are means along axis 3, for a field or a strain along it, and linearity is tested only there. Coordinations are Hoppe's effective ones.", "known_errors": ["Mean errors of r²SCAN+rVV10 against measurements at room temperature, with marks that were set beforehand: undoped wurtzites' stiffness, 5% on 15 values (mark 10%); undoped wurtzites' piezoelectric constants, 17% on 6 values (mark 20%); undoped wurtzites' static permittivity, 8% on 5 values (mark 15%); AlScN's stiffness, 5% on 14 values (mark 10%) and 8% on 6 changes with doping (mark 50%); AlScN's piezoelectric constants e, 10% on 11 values (mark 20%) and 22% on 2 changes with doping (mark 50%); AlScN's piezoelectric constants d, 13% on 7 values (mark 30%); d33 in wurtzite alloys other than AlScN, 57% on 4 values (mark 30%), which misses; their gain in d33, 37% on 6 changes with doping (mark 50%); AlN alloys' coupling, 36% on 7 values (mark 30%) and 65% on 2 changes with doping (mark 50%), which misses; AlN alloys' sound speed, 6% on 5 values (mark 7%) and 20% on 3 changes with doping (mark 50%); AlN alloys' static permittivity, 19% on 8 values (mark 20%); wurtzites' optical permittivity, 12% on 11 values (mark 10%) and 37% on 5 changes with doping (mark 50%), which misses.", "For AlN and its alloys alone, the sizes were off by these amounts: static permittivity −35 to +15% (9 values); constants e −13 to +24% (14 values); constants d −22 to +28% (9 values); coupling −4 to +94% (7 values); stiffness −16 to +14% (19 values); optical permittivity −6 to −3% (3 values).", "Most alloys' measured values are films' or resonators', and laboratories differ by up to about half, so that error may not all be the method's. Strained films, GaN's piezoelectric constants and hosts other than AlN, GaN and ZnO weren't checked against measurements.", "Against denser k-meshes, in three alloys, the semilocal permittivities, stiffnesses and e33 moved by 0.2% at most, and the shears' e by under 2%.", "In 8 polar cells VASP, along our DFT code's patterns of shifts, differed on average by 12.6% in the ions' part of ε33, 1.2% in e33 and 0.3% in C33.", "In 12 nitride alloys, the standard deviation between two or three quasi-random arrangements was 0 to 8% in e33, 1 to 12% in d33f and 0 to 5% in ε33."], "phases": {"wurtzite": {"static_permittivity_33": {"r²SCAN+rVV10": 15.93, "r²SCAN": 17.08, "PBEsol": 17.74, "LDA": 16.39, "HSE06": 15.37}, "static_permittivity_11": {"r²SCAN+rVV10": 13.76, "r²SCAN": 13.84, "PBEsol": 14.56, "LDA": 14.36, "HSE06": 13.14}, "optical_permittivity_33": {"r²SCAN+rVV10": 5.64, "r²SCAN": 5.6, "PBEsol": 6.25, "LDA": 6.18, "HSE06": 5.32}, "optical_permittivity_11": {"r²SCAN+rVV10": 5.65, "r²SCAN": 5.6, "PBEsol": 6.25, "LDA": 6.2, "HSE06": 5.3}, "e33_C_per_m2": {"r²SCAN+rVV10": 1.53, "r²SCAN": 1.85, "PBEsol": 1.97, "LDA": 1.65, "HSE06": 1.48}, "e31_C_per_m2": {"r²SCAN+rVV10": -0.66, "r²SCAN": -0.58, "PBEsol": -0.65, "LDA": -0.77, "HSE06": -0.59}, "e15_C_per_m2": {"r²SCAN+rVV10": -0.53, "r²SCAN": -0.49, "PBEsol": -0.53, "LDA": -0.57, "HSE06": -0.5}, "d33_pm_per_V": {"r²SCAN+rVV10": 10.0, "r²SCAN": 12.4, "PBEsol": 14.2, "LDA": 11.5, "HSE06": 9.4}, "d31_pm_per_V": {"r²SCAN+rVV10": -4.7, "r²SCAN": -5.0, "PBEsol": -6.0, "LDA": -5.5, "HSE06": -4.3}, "d15_pm_per_V": {"r²SCAN+rVV10": -8.6, "r²SCAN": -8.0, "PBEsol": -9.6, "LDA": -9.6, "HSE06": -8.0}, "d33f_pm_per_V": {"r²SCAN+rVV10": 6.18, "r²SCAN": 8.11, "PBEsol": 8.92, "LDA": 6.73, "HSE06": 5.94}, "e31f_C_per_m2": {"r²SCAN+rVV10": -1.29, "r²SCAN": -1.37, "PBEsol": -1.52, "LDA": -1.48, "HSE06": -1.18}, "thickness_coupling_kt2_percent": {"r²SCAN+rVV10": 6.3, "r²SCAN": 9.0, "PBEsol": 10.0, "LDA": 7.1, "HSE06": 6.1}, "C33_GPa": {"r²SCAN+rVV10": 247, "r²SCAN": 229, "PBEsol": 220, "LDA": 246, "HSE06": 249}, "C11_GPa": {"r²SCAN+rVV10": 233, "r²SCAN": 231, "PBEsol": 219, "LDA": 230, "HSE06": 234}, "C12_GPa": {"r²SCAN+rVV10": 128, "r²SCAN": 125, "PBEsol": 123, "LDA": 130, "HSE06": 124}, "C13_GPa": {"r²SCAN+rVV10": 102, "r²SCAN": 98, "PBEsol": 97, "LDA": 106, "HSE06": 100}, "C44_GPa": {"r²SCAN+rVV10": 62, "r²SCAN": 61, "PBEsol": 55, "LDA": 60, "HSE06": 62}, "sound_speed_along_c_km_per_s": {"r²SCAN+rVV10": 7.62, "r²SCAN": 7.47, "PBEsol": 7.34, "LDA": 7.54, "HSE06": 7.64}, "gap_eV": {"r²SCAN+rVV10": 2.25, "r²SCAN": 2.29, "PBEsol": 1.78, "LDA": 1.83, "HSE06": 3.06}, "lattice_constants_A": {"r²SCAN+rVV10": [3.329, 5.258], "r²SCAN": [3.336, 5.269], "PBEsol": [3.332, 5.247], "LDA": [3.305, 5.205], "HSE06": [3.332, 5.257]}, "what_explains_them_in_r²SCAN+rVV10": {"c_over_a": 1.579, "mean_u": 0.3859, "least_and_most_buckling_of_a_column_A": [0.18, 0.82], "volume_per_cation_site_A3": 25.24, "density_g_per_cm3": 4.538, "by_element": {"Al": {"coordination": 3.9, "bond_A": 1.927, "bader_charge_e": 2.47, "born_charge_11_33_e": [2.63, 2.77], "shift_against_N_pm_per_MV_per_cm": 0.39, "shift_against_N_pm_per_percent_of_strain": 0.81}, "La": {"coordination": 4.1, "bond_A": 2.349, "bader_charge_e": 1.79, "born_charge_11_33_e": [3.87, 3.79], "shift_against_N_pm_per_MV_per_cm": 0.57, "shift_against_N_pm_per_percent_of_strain": 1.86}, "N": {"coordination": 3.3, "bond_A": 1.948, "bader_charge_e": -2.3, "born_charge_11_33_e": [-2.94, -3.02]}}, "largest_shear_stress_that_the_held_shape_leaves_GPa": 1.3, "effective_polar_frequency_11_33_per_cm": [452, 414], "ions'_part_of_the_permittivity_33": {"linear": 10.29, "between fields of ±1 MV/cm": 10.3}, "with_the_ions_clamped": {"e33_C_per_m2": -0.65, "C33_GPa": 361}, "ions'_part_of_e33_C_per_m2": {"linear": 2.18, "between strains of ±0.5%": 2.26}}}}, "changes": {"from": "AlN with La on 25% of the cation sites, stress-free", "the wurtzite phase's static permittivity along c": {"r²SCAN+rVV10": 0.67, "r²SCAN": 1.7, "PBEsol": 1.44, "LDA": 0.39, "HSE06": 0.49, "methods_agree_on_the_sign": "yes"}, "the wurtzite phase's e33, in C/m²": {"r²SCAN+rVV10": 0.42, "r²SCAN": 0.79, "PBEsol": 0.72, "LDA": 0.36, "HSE06": 0.36, "methods_agree_on_the_sign": "yes"}, "the wurtzite phase's d33 with its plane clamped, in pm/V": {"r²SCAN+rVV10": 2.17, "r²SCAN": 4.22, "PBEsol": 4.06, "LDA": 1.94, "HSE06": 1.85, "methods_agree_on_the_sign": "yes"}, "the wurtzite phase's thickness coupling kt², in %": {"r²SCAN+rVV10": 3.1, "r²SCAN": 6.0, "PBEsol": 6.0, "LDA": 2.9, "HSE06": 2.8, "methods_agree_on_the_sign": "yes"}, "the wurtzite phase's C33, in GPa": {"r²SCAN+rVV10": -29, "r²SCAN": -44, "PBEsol": -36, "LDA": -24, "HSE06": -24, "methods_agree_on_the_sign": "yes"}}, "r²SCAN+rVV10_structure_of_the_wurtzite_phase": {"cell_A": [[9.988, 0.0, 0.0], [0.0, 11.533, 0.0], [0.0, 0.0, 10.516]], "fractional_positions": {"Al": "0.0074 0.0077 0.9923; 0.1607 0.2427 0.9945; 0.9930 0.1656 0.2382; 0.1620 0.3922 0.2401; 0.9898 0.0099 0.5028; 0.1676 0.2580 0.4931; 0.0029 0.1652 0.7493; 0.1658 0.4041 0.7524; 0.0056 0.4766 0.9875; 0.0105 0.4873 0.5182; 0.1621 0.7395 0.5389; 0.9848 0.6502 0.7566; 0.1641 0.9330 0.7598; 0.3395 0.0244 0.9968; 0.4906 0.2554 0.9873; 0.3379 0.1865 0.2362; 0.4799 0.4151 0.2421; 0.4955 0.2650 0.5095; 0.3300 0.1718 0.7573; 0.4835 0.4074 0.7478; 0.3184 0.4737 0.9887; 0.5131 0.9305 0.2601; 0.3251 0.4870 0.5160; 0.3358 0.6485 0.7354; 0.4920 0.9230 0.7606; 0.8421 0.2488 0.9842; 0.6761 0.0223 0.5208; 0.8431 0.2510 0.5199; 0.6657 0.1810 0.7355; 0.8472 0.4061 0.7459; 0.8399 0.7482 0.9962; 0.6619 0.6737 0.2546; 0.8256 0.9242 0.2440; 0.6700 0.4922 0.5174; 0.6677 0.6779 0.7616; 0.8530 0.9089 0.7523", "La": "0.1601 0.7476 0.9616; 0.0110 0.6547 0.2467; 0.1699 0.9343 0.2425; 0.3170 0.0161 0.4963; 0.4836 0.7538 0.0112; 0.3444 0.6365 0.2801; 0.5257 0.7609 0.5058; 0.6904 0.0072 0.9749; 0.6547 0.1577 0.2680; 0.8119 0.4205 0.2554; 0.6623 0.4934 0.9738; 0.8593 0.7627 0.4896", "N": "0.9678 0.0111 0.1709; 0.1606 0.2319 0.1822; 0.0079 0.1699 0.4355; 0.1644 0.4136 0.4355; 0.0007 0.0049 0.6882; 0.1664 0.2435 0.6831; 0.9988 0.1627 0.9312; 0.1608 0.3977 0.9318; 0.0157 0.4698 0.1680; 0.1958 0.7513 0.1799; 0.0350 0.6391 0.4724; 0.1165 0.8870 0.4642; 0.0069 0.4902 0.6991; 0.1547 0.7529 0.7212; 0.9673 0.6335 0.9410; 0.1765 0.9557 0.9464; 0.3749 0.0292 0.1867; 0.4877 0.2687 0.1695; 0.3379 0.2062 0.4209; 0.4987 0.4219 0.4447; 0.3306 0.0064 0.7119; 0.4882 0.2487 0.6896; 0.3285 0.1772 0.9382; 0.4666 0.4000 0.9213; 0.3137 0.4616 0.1734; 0.5125 0.7717 0.2526; 0.3228 0.6556 0.5152; 0.5273 0.9609 0.4375; 0.3244 0.4794 0.6911; 0.4973 0.7554 0.7305; 0.3350 0.6215 0.9165; 0.4792 0.9410 0.9320; 0.6669 0.9784 0.1867; 0.8442 0.2399 0.1665; 0.6689 0.1867 0.4969; 0.8404 0.4107 0.4810; 0.6741 0.9971 0.7059; 0.8451 0.2454 0.6974; 0.6638 0.2055 0.9209; 0.8614 0.3965 0.9243; 0.6022 0.5306 0.1906; 0.8155 0.7599 0.1853; 0.6924 0.6308 0.4264; 0.8260 0.9644 0.4279; 0.6604 0.4997 0.7052; 0.8322 0.7462 0.7062; 0.6820 0.6941 0.9339; 0.8915 0.8937 0.9254"}}, "run_times": ["one phase's search with PET-MAD, and its r²SCAN+rVV10 relaxations in our DFT code, 2 runs (96 atoms): 291 to 336 s each on 8 vCPUs (Intel Xeon).", "r²SCAN+rVV10 relaxations and responses to fields and strains, for 1 phase, in our DFT code (96 atoms): 1,175 s on 16 vCPUs (Intel Xeon).", "the phases relaxed again in r²SCAN, in our DFT code, with steps from PET-MAD (96 atoms): 100 s on 8 vCPUs (Intel Xeon).", "r²SCAN relaxations and responses to fields and strains, for 1 phase, in our DFT code (96 atoms): 1,741 s on 16 vCPUs (Intel Xeon).", "the phases relaxed again in PBEsol, in our DFT code, with steps from PET-MAD (96 atoms): 50 s on 8 vCPUs (AMD EPYC).", "PBEsol relaxations and responses to fields and strains, for 1 phase, in our DFT code (96 atoms): 395 s on 16 vCPUs (AMD EPYC).", "the phases relaxed again in LDA, in our DFT code, with steps from PET-MAD (96 atoms): 45 s on 8 vCPUs (AMD EPYC).", "LDA relaxations and responses to fields and strains, for 1 phase, in our DFT code (96 atoms): 1,423 s on 16 vCPUs (Intel Xeon).", "HSE06 relaxations and responses to fields and strains, for 1 phase, in our DFT code (96 atoms): 172 s on one H100."]}